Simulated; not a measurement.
{"series": "Guests put into the same voids of amorphous Mo₂C, in which only the guest changes", "guest": "Rh", "host": "amorphous Mo₂C", "what": "One extra Rh atom, put in turn into each cell's roomiest void and the roomiest that lies 4.5 Å or more from that, and the lowest way that was found out of the place in which it comes to rest. That can be the site of a host atom, which it has pushed away. These are single hops, often uphill or with neighbours moving too, and not a path across the film.", "method": "Plane-wave PAW DFT in our DFT code, in neutral cells at the host's own lattice, with a Gaussian smearing of 0.1 eV and no vibrational terms. r²SCAN relaxed the atoms to about 0.025 eV/Å, and ran climbing-image elastic bands to 0.06, at the one k-point (¼, ¼, ¼) and without the program's default test that a top has only one unstable direction. Its energies are single points with a search for lower electronic states, on a shifted 2×2×2 mesh, with a smooth cutoff centred on 510 eV, and are extrapolated to no smearing. PBEsol and RPBE have the same structures, scaled to the host's volume in that functional, with no relaxation or search of their own, so a very low barrier can come out negative. They start from r²SCAN's state, or for a foreign guest from V to Ni afresh, with a moment on it.", "search": "The learned potential PET-MAD-S 1.6 let the guest fall, up to six times, to any lower state that it found within 2 Å or behind a barrier under 0.3 eV. It then pulled it in up to 16 directions until it rested in a well 2 Å or more away, and relaxed up to six of those paths. r²SCAN ran up to four of the lowest. From r²SCAN's start, another learned potential then made bands to up to 32 points around the guest, and r²SCAN ran up to three of the lowest. Where r²SCAN met a lower start, both searches proposed again from there, for up to six rounds in all. r²SCAN's lowest band from the last start that moves the guest 1.8 Å or more is given, with any that ends in a well preferred.", "definitions": "The solution energy is the cell's with the guest, less the host's and that of an atom of the guest's element. Where the host relaxed to a lower state once the guest was taken out, that state is the reference (host_settled_by_eV). The barrier is the path's top over its start, and the top over the element is the sum of those two. Any settling of the glass along the path counts in its top and end. An element's reference is its crystal, relaxed in each functional: face-centred cubic Rh. A rate is (kT/h) exp(−barrier/kT), with that prefactor assumed, for a guest that is already at the start. It ignores the hop back, and so is no rate of diffusion. Neighbours lie within 0.45 Å of the sum of the two covalent radii. Charges and volumes are Bader's, and are null where the program warned of unstable basins at or beside the guest, and for Be, whose charges proved erratic. Moments are Hirshfeld's, and in a host that is otherwise no magnet a small one on the cell alone may be an artefact. atoms_near lists those within 3.6 Å of the guest, by their x, y and z from it in Å. band is at the one k-point, and gives each image's distance of the guest from its start in Å, and its energy in eV. Of the other bands, an unfinished one was usually stopped as too high, so its top is no saddle, and one to no well ends under 0.05 eV below its top. band's_warnings are the program's own codes. estimated_change_at_a_relaxed_volume_eV comes from the pressures and the bulk modulus, and isn't included in any value.", "lab_check": "This missed its check. It rests on three loose measurements of Cu's activation energy, with a mark of 25% on average. The last probably includes the energy of solution, and our mean top over the element is 58% under it. We found no value that we could use for amorphous Ta–N, Ta–Si–N, Ti–Si–N, W–N or a carbide. In 32 scored cases in metallic glasses the same barrier was on average 53% off, and too low in all. So these single hops' barriers and rates shouldn't be taken for those of long-range diffusion. No solution energy was checked.", "known_errors": "Sites differ, so in nitrides and carbides a case's mean solution energy has a standard error of about 0.24 eV (34% of its typical size), and its mean barrier one of 0.23 eV (18%). In other hosts those are 0.16 eV (26%) and 0.18 eV (16%). A missed path leaves a barrier too high, and a missed site leaves a solution energy too high and usually its barrier too low. A settling of the glass that no run exposed counts as binding, and leaves a solution energy too low. The later rounds of the search lowered the first round's top by over 0.1 eV in 161 of 791 voids. In 5% of hops the motion across the top is chiefly the host's, so the barrier of the guest's own step may differ. In 15 cases, a search twice as hard from another seed moved 90 solution energies by a mean of 0.24 eV (31% of their mean size): 22 down and 14 up by over 0.1 eV, and at worst by 2.0. It moved 88 barriers by a mean of 0.29 eV (22% of their mean size): 22 down and 24 up by over 0.1 eV, and at worst by 2.5. It moved those 15 cases' mean barriers by a mean of 0.16 eV (12% of their mean size). Going from the one k-point to the mesh moved 1309 barriers of voids and vacancies by a mean of 0.05 eV (5% of their mean size), and a 3×3×3 mesh then moved 16 voids' barriers by a mean of 0.02 eV (1% of their mean size). VASP's r²SCAN, on the same structures, differed from 23 barriers by a mean of 0.005 eV (0.5% of their mean size). The test of a top's order left 13 voids' barriers unchanged, 12 of them in metallic glasses. Three more, in trial cells of nitrides, gave no comparison, as the repeat found a lower start. No larger cell was tried.", "the_host": {"cells": "3 periodic cells with no surface, chosen from four or five for a low energy and no strong Bragg peak, though so small a cell can be partly ordered or demixed. Learned potentials quenched them from the melt (NEP89, under 1 GPa, at about 40 and 200 K/ps). The learned PET-MAD-S 1.6 annealed each briefly and kept whichever of 470 or more local disturbances, swaps of unlike atoms among them, lowered it, and r²SCAN relaxed it to about zero stress. Such a glass can still settle further, and a deposited film can be more porous, less pure or crystalline.", "atoms_in_a_cell": {"C": 36, "Mo": 72}, "in_r²SCAN_without_spin": {"density_g_cm3": 9.02, "one_cell's_rough_bulk_modulus_GPa": 280, "states_at_the_Fermi_level_per_eV_and_atom": 0.53, "mean_Bader_charges_e": {"C": -1.48, "Mo": 0.74}}}, "over_the_voids": {"solution_energy_eV": {"count": 6, "mean": {"r²SCAN": 0.73, "PBEsol": 0.68, "RPBE": 0.73}, "r²SCAN's_range": [0.07, 1.31], "r²SCAN's_standard_error": 0.18, "methods'_agreement_beyond_0.05_eV": {"on_each_member's_sign": {"agree": 6, "disagree": 0}, "on_each_pair's_order": {"agree": 12, "disagree": 1, "too_close_to_tell": 2}}}, "barrier_eV": {"count": 6, "mean": {"r²SCAN": 2.13, "PBEsol": 2.25, "RPBE": 2.06}, "r²SCAN's_range": [0.91, 2.66], "r²SCAN's_standard_error": 0.28, "methods'_agreement_beyond_0.05_eV": {"on_each_member's_sign": {"agree": 6, "disagree": 0}, "on_each_pair's_order": {"agree": 12, "disagree": 1, "too_close_to_tell": 2}}}, "top_over_the_element_eV": {"count": 6, "mean": {"r²SCAN": 2.85, "PBEsol": 2.93, "RPBE": 2.8}, "r²SCAN's_range": [2.22, 3.39], "r²SCAN's_standard_error": 0.18, "methods'_agreement_beyond_0.05_eV": {"on_each_member's_sign": {"agree": 6, "disagree": 0}, "on_each_pair's_order": {"agree": 14, "disagree": 1}}}}, "voids": [{"cell": 1, "took_the_site_of_a_host_atom": "Mo", "solution_energy_eV": {"r²SCAN": 0.44, "PBEsol": 0.65, "RPBE": 0.49}, "barrier_eV": {"r²SCAN": 2.65, "PBEsol": 2.61, "RPBE": 2.64}, "top_over_the_element_eV": {"r²SCAN": 3.09, "PBEsol": 3.26, "RPBE": 3.13}, "end_over_start_eV": {"r²SCAN": 2.55, "RPBE": 2.57}, "log10_of_the_hop's_rate_per_s": {"100 °C": {"r²SCAN": -22.8, "PBEsol": -22.3, "RPBE": -22.7, "spread": 0.5}, "400 °C": {"r²SCAN": -6.7, "PBEsol": -6.4, "RPBE": -6.6, "spread": 0.3}}, "in_r²SCAN": {"start's_distance_from_the_void_Å": 2.8, "at_the_start": {"neighbours": {"C": {"count": 1, "shortest_Å": 2.23, "mean_Å": 2.23}, "Mo": {"count": 11, "shortest_Å": 2.6, "mean_Å": 2.9}}, "charge_e": -0.69, "volume_Å³": 18.0, "moment_μB": 0.0}, "host_atoms_displaced_over_1_Å_at_the_start": {"C": 3, "Mo": 2}, "rise_in_the_cell's_pressure_on_insertion_GPa": 4.2, "estimated_change_at_a_relaxed_volume_eV": {"solution_energy": -0.26, "barrier": 0.01}, "at_the_top": {"neighbours": {"C": {"count": 3, "shortest_Å": 2.08, "mean_Å": 2.26}, "Mo": {"count": 6, "shortest_Å": 2.47, "mean_Å": 2.54}}, "charge_e": -0.44, "volume_Å³": 15.3, "moment_μB": 0.0, "atoms_near": "C -1.32 0.81 1.38; C -0.78 0.26 -2.20; C 2.24 0.75 -0.10; Mo -2.28 0.66 -0.68; Mo 0.92 1.78 1.50; Mo -0.52 -1.81 -1.66; Mo 2.04 -1.46 -0.09; Mo 1.28 1.08 -1.98; Mo 0.06 -0.71 2.56; Mo -2.87 -0.54 1.88; C 2.06 0.51 2.77; C -2.08 2.66 -1.02"}, "moving_most_across_the_top": "the guest", "at_the_end": {"neighbours": {"C": {"count": 3, "shortest_Å": 2.08, "mean_Å": 2.18}, "Mo": {"count": 7, "shortest_Å": 2.43, "mean_Å": 2.67}}, "charge_e": -0.35, "volume_Å³": 14.7, "moment_μB": 0.0}, "jump_Å": 3.64, "neighbours_left_behind": 9, "other_atoms_that_moved_over_1_Å": ["Mo 1.6", "C 1.2"], "band": [[0.0, 0.0], [0.3, 0.09], [1.0, 0.24], [1.5, 0.49], [1.8, 0.08], [1.8, 0.25], [1.9, 0.43], [2.2, 1.04], [2.7, 1.89], [3.3, 2.59], [3.6, 2.52]], "band's_warnings": ["neb_end_point"], "other_bands'_tops_eV": ["2.71", "3.17 (unfinished)", "3.40 (unfinished)", "3.57 (unfinished)"], "moved_with_spin": false, "rise_in_the_cell's_pressure_from_start_to_top_GPa": -0.04}}, {"cell": 1, "solution_energy_eV": {"r²SCAN": 0.07, "PBEsol": 0.17, "RPBE": 0.19}, "barrier_eV": {"r²SCAN": 2.66, "PBEsol": 2.94, "RPBE": 2.61}, "top_over_the_element_eV": {"r²SCAN": 2.73, "PBEsol": 3.11, "RPBE": 2.8}, "end_over_start_eV": {"r²SCAN": 1.8, "PBEsol": 2.0, "RPBE": 1.82}, "log10_of_the_hop's_rate_per_s": {"100 °C": {"r²SCAN": -23.1, "PBEsol": -26.8, "RPBE": -22.3, "spread": 4.5}, "400 °C": {"r²SCAN": -6.8, "PBEsol": -8.9, "RPBE": -6.4, "spread": 2.5}}, "in_r²SCAN": {"start's_distance_from_the_void_Å": 0.5, "at_the_start": {"neighbours": {"C": {"count": 2, "shortest_Å": 2.02, "mean_Å": 2.31}, "Mo": {"count": 10, "shortest_Å": 2.55, "mean_Å": 2.78}}, "charge_e": -0.5, "volume_Å³": 15.0, "moment_μB": 0.0, "atoms_near": "C -0.16 2.01 -0.10; Mo 0.98 -0.07 2.36; Mo 2.25 -0.36 -1.26; C 1.11 -2.20 -0.86; Mo -1.08 -2.38 0.13; Mo -2.23 1.38 -0.35; Mo 0.29 1.63 -2.12; Mo -0.30 -1.54 -2.22; Mo -1.83 -0.31 2.01; Mo 1.84 2.12 0.39; C -0.22 -1.87 2.15; Mo 1.68 -2.40 1.15; Mo -0.75 2.55 1.86; C -2.84 -1.51 0.49"}, "host_atoms_displaced_over_1_Å_at_the_start": {"C": 2}, "rise_in_the_cell's_pressure_on_insertion_GPa": 2.83, "estimated_change_at_a_relaxed_volume_eV": {"solution_energy": -0.12, "barrier": -0.14}, "at_the_top": {"neighbours": {"C": {"count": 1, "shortest_Å": 2.42, "mean_Å": 2.42}, "Mo": {"count": 9, "shortest_Å": 2.36, "mean_Å": 2.82}}, "charge_e": -0.66, "volume_Å³": 16.7, "moment_μB": 0.0, "atoms_near": "Mo 1.52 1.29 -1.26; Mo 1.13 -1.31 1.67; C -1.09 -0.57 2.08; Mo -2.20 -1.07 0.12; Mo -0.07 1.34 2.21; Mo -1.41 0.16 -2.22; C -0.80 -1.74 -1.94; Mo 1.17 -1.40 -2.60; Mo -0.08 -3.14 -0.59; Mo 2.74 1.07 1.42; Mo 2.99 -1.37 -0.50; C -1.10 3.28 -0.11; C 2.78 -0.13 -2.19; Mo -2.69 1.03 2.09; C 0.51 -3.25 1.39; Mo 0.91 3.44 0.42"}, "moving_most_across_the_top": "the guest", "at_the_end": {"neighbours": {"C": {"count": 1, "shortest_Å": 2.17, "mean_Å": 2.17}, "Mo": {"count": 9, "shortest_Å": 2.42, "mean_Å": 2.71}}, "charge_e": -0.69, "volume_Å³": 15.7, "moment_μB": 0.0}, "jump_Å": 2.49, "neighbours_left_behind": 6, "other_atoms_that_moved_over_1_Å": ["C 1.4", "C 1.2", "Mo 1.1"], "band": [[0.0, 0.0], [0.0, 0.41], [0.1, 0.53], [0.1, 0.45], [0.3, 0.77], [0.3, 0.58], [0.9, 1.69], [1.6, 2.57], [2.2, 1.97], [2.3, 1.88], [2.5, 1.58]], "other_bands'_tops_eV": ["2.72", "3.94", "4.02", "3.12 (unfinished)", "3.38 (unfinished)", "3.02 (unfinished)"], "moved_with_spin": false, "rise_in_the_cell's_pressure_from_start_to_top_GPa": 1.35}}, {"cell": 2, "took_the_site_of_a_host_atom": "Mo", "solution_energy_eV": {"r²SCAN": 1.31, "PBEsol": 1.36, "RPBE": 1.35}, "barrier_eV": {"r²SCAN": 0.91, "PBEsol": 0.85, "RPBE": 0.74}, "top_over_the_element_eV": {"r²SCAN": 2.22, "PBEsol": 2.2, "RPBE": 2.09}, "end_over_start_eV": {"r²SCAN": 0.29, "PBEsol": -0.18, "RPBE": 0.02}, "log10_of_the_hop's_rate_per_s": {"100 °C": {"r²SCAN": 0.6, "PBEsol": 1.4, "RPBE": 2.8, "spread": 2.2}, "400 °C": {"r²SCAN": 6.3, "PBEsol": 6.8, "RPBE": 7.6, "spread": 1.3}}, "in_r²SCAN": {"start's_distance_from_the_void_Å": 2.0, "at_the_start": {"neighbours": {"C": {"count": 2, "shortest_Å": 2.29, "mean_Å": 2.46}, "Mo": {"count": 9, "shortest_Å": 2.42, "mean_Å": 2.72}}, "charge_e": -0.77, "volume_Å³": 16.3, "moment_μB": 0.0, "atoms_near": "C -0.32 2.24 -0.37; Mo -0.48 -0.07 2.37; Mo 1.58 1.41 -1.34; C -0.27 0.17 -2.61; Mo 0.66 -2.51 0.55; Mo -2.39 -1.07 0.42; Mo 2.46 -0.40 0.97; Mo -1.96 1.20 -1.46; Mo -1.28 -1.60 -1.96; Mo 1.12 2.51 1.09; Mo 1.52 -1.20 -2.37; C 0.19 -2.83 -1.42; C -2.40 0.48 2.32; C 0.30 1.82 2.88"}, "host_atoms_displaced_over_1_Å_at_the_start": {"Mo": 2}, "rise_in_the_cell's_pressure_on_insertion_GPa": 3.36, "estimated_change_at_a_relaxed_volume_eV": {"solution_energy": -0.16, "barrier": -0.04}, "at_the_top": {"neighbours": {"Mo": {"count": 8, "shortest_Å": 2.43, "mean_Å": 2.72}}, "charge_e": -0.85, "volume_Å³": 17.8, "moment_μB": 0.0}, "moving_most_across_the_top": "Mo, 2.5 Å from the guest", "at_the_end": {"neighbours": {"C": {"count": 1, "shortest_Å": 2.14, "mean_Å": 2.14}, "Mo": {"count": 9, "shortest_Å": 2.39, "mean_Å": 2.72}}, "charge_e": -0.87, "volume_Å³": 16.7, "moment_μB": 0.0}, "jump_Å": 2.26, "neighbours_left_behind": 6, "other_atoms_that_moved_over_1_Å": ["Mo 2.0", "Mo 1.2", "C 1.0", "C 1.0"], "band": [[0.0, 0.0], [0.2, 0.18], [0.3, 0.39], [0.6, 0.94], [0.9, 0.66], [0.9, 0.61], [1.4, 0.74], [1.8, 0.55], [2.1, 0.04], [2.2, 0.09], [2.3, -0.02]], "other_bands'_tops_eV": ["1.61 (unfinished)", "2.86 (unfinished)", "3.34 (unfinished)", "4.02 (unfinished)"], "moved_with_spin": false, "rise_in_the_cell's_pressure_from_start_to_top_GPa": 0.43}}, {"cell": 2, "took_the_site_of_a_host_atom": "C", "doubts": ["Some of these results are doubtful; see the notes after them."], "solution_energy_eV": {"r²SCAN": 0.75, "RPBE": 0.73}, "barrier_eV": {"r²SCAN": 2.63, "PBEsol": 2.75, "RPBE": 2.53}, "top_over_the_element_eV": {"r²SCAN": 3.39, "PBEsol": 3.41, "RPBE": 3.26}, "end_over_start_eV": {"r²SCAN": 2.61, "PBEsol": 2.77, "RPBE": 2.52}, "log10_of_the_hop's_rate_per_s": {"100 °C": {"r²SCAN": -22.7, "PBEsol": -24.3, "RPBE": -21.2, "spread": 3.1}, "400 °C": {"r²SCAN": -6.6, "PBEsol": -7.4, "RPBE": -5.8, "spread": 1.6}}, "in_r²SCAN": {"start's_distance_from_the_void_Å": 1.0, "at_the_start": {"neighbours": {"C": {"count": 1, "shortest_Å": 2.23, "mean_Å": 2.23}, "Mo": {"count": 9, "shortest_Å": 2.4, "mean_Å": 2.68}}, "charge_e": -0.82, "volume_Å³": 15.8, "moment_μB": 0.0, "atoms_near": "C 0.62 -1.67 -1.35; Mo 1.54 -1.55 1.00; Mo -1.97 -1.38 -0.62; Mo 1.04 2.32 0.33; Mo -1.83 1.69 0.62; Mo 2.32 -0.06 -1.35; Mo -0.24 -0.35 -2.69; Mo 0.28 0.71 2.69; Mo -0.59 2.16 -1.86; Mo -1.50 -1.36 2.23; C -1.95 0.61 2.42; C 1.05 1.30 -2.75; C 2.03 -0.54 2.75; C 3.34 -0.80 0.43; C -1.80 -2.85 0.91; C -0.91 3.41 0.02; Mo 3.04 1.00 1.62"}, "host_atoms_displaced_over_1_Å_at_the_start": {"C": 1}, "rise_in_the_cell's_pressure_on_insertion_GPa": 3.21, "estimated_change_at_a_relaxed_volume_eV": {"solution_energy": -0.15, "barrier": -0.1}, "at_the_top": {"neighbours": {"C": {"count": 1, "shortest_Å": 2.28, "mean_Å": 2.28}, "Mo": {"count": 9, "shortest_Å": 2.38, "mean_Å": 2.76}}, "charge_e": -0.8, "volume_Å³": 16.9, "moment_μB": 0.0}, "moving_most_across_the_top": "the guest", "at_the_end": {"neighbours": {"C": {"count": 1, "shortest_Å": 2.4, "mean_Å": 2.4}, "Mo": {"count": 9, "shortest_Å": 2.34, "mean_Å": 2.72}}, "charge_e": -0.9, "volume_Å³": 16.9, "moment_μB": 0.0}, "jump_Å": 2.27, "neighbours_left_behind": 5, "other_atoms_that_moved_over_1_Å": [], "band": [[0.0, 0.0], [0.1, 0.21], [0.1, 0.47], [0.0, 0.69], [0.2, 0.87], [0.6, 1.41], [0.9, 1.69], [1.3, 2.07], [1.6, 2.37], [2.0, 2.68], [2.3, 2.61]], "other_bands'_tops_eV": ["3.12", "3.04 (unfinished)", "3.13 (unfinished)", "3.16 (unfinished)", "3.22 (unfinished)"], "moved_with_spin": false, "rise_in_the_cell's_pressure_from_start_to_top_GPa": 0.94}, "notes_on_the_results": {"doubts": ["The end lies under 0.05 eV below the top, on the band or in the single points, so the guest may fall straight back."]}}, {"cell": 3, "solution_energy_eV": {"PBEsol": 0.43, "RPBE": 0.74}, "barrier_eV": {"PBEsol": 1.89, "RPBE": 1.71}, "top_over_the_element_eV": {"PBEsol": 2.31, "RPBE": 2.46}, "end_over_start_eV": {"PBEsol": 0.82, "RPBE": 0.61}, "log10_of_the_hop's_rate_per_s": {"100 °C": {"r²SCAN": -11.0, "PBEsol": -12.6, "RPBE": -10.2, "spread": 2.4}, "400 °C": {"r²SCAN": -0.1, "PBEsol": -1.0, "RPBE": 0.3, "spread": 1.3}}, "in_r²SCAN": {"start's_distance_from_the_void_Å": 0.2, "at_the_start": {"neighbours": {"C": {"count": 4, "shortest_Å": 2.03, "mean_Å": 2.14}, "Mo": {"count": 9, "shortest_Å": 2.58, "mean_Å": 2.79}}, "charge_e": -0.04, "volume_Å³": 13.0, "moment_μB": 0.0, "atoms_near": "C -1.27 -0.13 1.58; C 0.88 1.55 1.06; C 1.68 -0.73 -1.16; C -1.30 -1.62 -0.94; Mo -0.62 -0.05 -2.50; Mo 1.38 1.98 -0.93; Mo 2.11 -1.18 0.98; Mo -2.71 -0.45 -0.03; Mo -0.89 -2.15 1.49; Mo -1.39 1.96 1.40; Mo 0.53 -2.55 -1.11; Mo 0.48 0.50 2.83; C -0.33 1.96 -2.23; Mo -2.38 1.92 -1.36"}, "host_atoms_displaced_over_1_Å_at_the_start": {}, "rise_in_the_cell's_pressure_on_insertion_GPa": 1.85, "estimated_change_at_a_relaxed_volume_eV": {"solution_energy": -0.05, "barrier": -0.03}, "at_the_top": {"neighbours": {"C": {"count": 2, "shortest_Å": 2.08, "mean_Å": 2.18}, "Mo": {"count": 7, "shortest_Å": 2.42, "mean_Å": 2.67}}, "charge_e": -0.43, "volume_Å³": 15.9, "moment_μB": 0.0, "atoms_near": "C 1.88 -0.53 -0.73; C -1.86 -1.28 0.38; Mo 0.46 0.53 -2.31; Mo -0.64 -1.17 2.06; Mo -2.44 0.74 0.44; Mo -0.02 2.54 0.68; Mo 2.17 -0.43 1.61; Mo 1.14 -2.48 -0.27; C 1.90 1.67 1.36; C 0.32 -1.95 -2.29; Mo 2.80 1.26 -0.50; C -1.50 0.52 -3.00"}, "moving_most_across_the_top": "the guest", "at_the_end": {"neighbours": {"C": {"count": 2, "shortest_Å": 2.08, "mean_Å": 2.14}, "Mo": {"count": 9, "shortest_Å": 2.44, "mean_Å": 2.79}}, "charge_e": -0.53, "volume_Å³": 16.3, "moment_μB": 0.0}, "jump_Å": 2.74, "neighbours_left_behind": 8, "other_atoms_that_moved_over_1_Å": ["C 2.2"], "band": [[0.0, 0.0], [0.1, 0.22], [0.6, 0.68], [0.7, 0.69], [0.9, 0.97], [1.4, 1.41], [2.0, 1.82], [2.5, 1.5], [2.7, 1.23], [2.8, 1.09], [2.7, 1.05]], "other_bands'_tops_eV": ["1.68 (to no well)", "2.02 (unfinished)", "2.21 (unfinished)", "2.37 (unfinished)", "2.65 (unfinished)"], "moved_with_spin": false, "rise_in_the_cell's_pressure_from_start_to_top_GPa": 0.5}}, {"cell": 3, "solution_energy_eV": {"r²SCAN": 1.08, "PBEsol": 0.83, "RPBE": 0.9}, "barrier_eV": {"r²SCAN": 2.13, "PBEsol": 2.45, "RPBE": 2.16}, "top_over_the_element_eV": {"r²SCAN": 3.21, "PBEsol": 3.28, "RPBE": 3.06}, "end_over_start_eV": {"r²SCAN": 1.93, "PBEsol": 2.19, "RPBE": 1.96}, "log10_of_the_hop's_rate_per_s": {"100 °C": {"r²SCAN": -15.9, "PBEsol": -20.2, "RPBE": -16.3, "spread": 4.3}, "400 °C": {"r²SCAN": -2.8, "PBEsol": -5.2, "RPBE": -3.0, "spread": 2.4}}, "in_r²SCAN": {"start's_distance_from_the_void_Å": 1.7, "at_the_start": {"neighbours": {"C": {"count": 2, "shortest_Å": 2.12, "mean_Å": 2.16}, "Mo": {"count": 8, "shortest_Å": 2.5, "mean_Å": 2.79}}, "charge_e": -0.51, "volume_Å³": 16.6, "moment_μB": 0.0, "atoms_near": "C 1.03 1.74 -0.63; C -1.56 -0.66 1.39; Mo -2.23 -0.83 -0.78; Mo -0.59 1.53 2.04; Mo 1.67 0.25 -2.06; Mo -0.16 -2.40 1.35; Mo 2.44 1.07 0.88; Mo -0.14 -2.01 -1.98; Mo 2.30 -1.79 -0.46; Mo -2.31 2.16 -0.63; C 3.06 -0.87 1.30; C 1.46 1.84 2.55; Mo 1.54 -0.33 3.13; Mo 0.27 2.46 -2.51"}, "host_atoms_displaced_over_1_Å_at_the_start": {"C": 2, "Mo": 3}, "rise_in_the_cell's_pressure_on_insertion_GPa": 3.06, "estimated_change_at_a_relaxed_volume_eV": {"solution_energy": -0.13, "barrier": -0.16}, "at_the_top": {"neighbours": {"C": {"count": 2, "shortest_Å": 2.3, "mean_Å": 2.35}, "Mo": {"count": 5, "shortest_Å": 2.37, "mean_Å": 2.63}}, "charge_e": -0.32, "volume_Å³": 16.8, "moment_μB": 0.0, "atoms_near": "C 0.24 -1.83 1.36; Mo -0.66 1.64 -1.59; C -2.18 0.98 0.33; Mo -0.39 -2.28 -0.71; Mo 1.17 0.46 2.09; C 2.66 0.73 -0.60; Mo -1.88 -0.32 2.17; Mo -2.89 -0.96 -0.19; Mo 0.32 2.99 1.62; Mo 2.04 2.74 -0.22; C -0.25 3.40 -0.52; Mo 1.91 1.40 -2.52; Mo -1.80 -0.44 -2.92; C -0.29 0.14 3.53"}, "moving_most_across_the_top": "the guest", "at_the_end": {"neighbours": {"C": {"count": 2, "shortest_Å": 2.05, "mean_Å": 2.17}, "Mo": {"count": 8, "shortest_Å": 2.36, "mean_Å": 2.84}}, "charge_e": -0.38, "volume_Å³": 16.4, "moment_μB": 0.0}, "jump_Å": 2.49, "neighbours_left_behind": 6, "other_atoms_that_moved_over_1_Å": ["Mo 1.1"], "band": [[0.0, 0.0], [0.3, 0.16], [0.8, 0.32], [1.1, 0.54], [1.5, 1.26], [2.0, 2.26], [2.4, 2.07], [2.5, 2.03]], "other_bands'_tops_eV": ["2.27", "2.82 (unfinished)", "2.90 (unfinished)", "3.41 (unfinished)"], "moved_with_spin": false, "rise_in_the_cell's_pressure_from_start_to_top_GPa": 1.42}}], "run_times": ["a search for paths on the learned potential PET-MAD-S 1.6 (109 atoms): 7,285 s on 16 vCPUs (AMD EPYC).", "r²SCAN relaxations and elastic bands in our DFT code, for a guest in a void, 14 runs (109 atoms): 45 to 119 s each on one H200.", "searches for saddles and their ends with a learned potential, and not DFT, 7 runs (109 atoms): 38 to 112 s each on one shared H100.", "searches for lower electronic states, and single points in r²SCAN, PBEsol and RPBE, in our DFT code, 7 runs (108 to 109 atoms): 27 to 95 s each on one H200.", "a search for paths on the learned potential PET-MAD-S 1.6 (109 atoms): 1,687 s on 4 vCPUs (AMD EPYC).", "r²SCAN relaxation of an element's crystal in our DFT code (1 atoms): 9 s on 8 vCPUs (AMD EPYC).", "PBEsol relaxation of an element's crystal in our DFT code (1 atoms): 7 s on 8 vCPUs (AMD EPYC).", "RPBE relaxation of an element's crystal in our DFT code (1 atoms): 9 s on 8 vCPUs (AMD EPYC).", "searches for lower electronic states, and single points in r²SCAN, PBEsol and RPBE, in our DFT code, 2 runs (108 atoms): 29 to 34 s each on one H100."]}